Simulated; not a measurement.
{"formula": "Ti2MnFe", "space_group": "Fm-3m", "property": "orbital make-up of the electronic states", "method": {"name": "r²SCAN, with Löwdin's projections of the states", "program": "our DFT code", "known_error": "In our tests on 61 crystals, our DFT code and VASP agreed within 0.05 eV on a centre and 1 point on a share nine times in ten, but another choice of orbitals often changes a share by 10 to 60% of itself, and typically moves a centre by 0.1 eV, or by 0.3 for an early metal's d and 0.7 for a metal's p."}, "notes": ["Our DFT code projects the states on free atoms' orbitals, made orthogonal by Löwdin's method, and our own script averages over energy, so counts and shares are approximate.", "A shell's centre is the mean energy of the middle 80% of its filled states, over all its element's atoms, and its marks are the means around their 10% and 90% points. Its count includes its share of the bonds, so a formally empty shell has one too.", "Energies are from the Fermi level, and states are counted down to −12 eV, or −17 for Ti 3d. A shell may have gaps between its marks, so its centre is a mean and needn't be a level. Weight in a distant band can pull a mark far out, and the centre too.", "Densities of states are of both spins, and are converged to about 5%, except beside narrow peaks and in dips. Those at the Fermi level are averaged over about 0.1 eV, so beside a steep edge they take in its tail.", "The rest of the states lies in shells that aren't named, such as most elements' outer s, or in no orbital, as between the atoms. Most metals' empty p shells aren't projected on, so their neighbours' counts and shares take in part of that weight.", "The remaining notes are on the crystal's structure and ground state.", "r²SCAN puts the magnetic metals Cr, Fe and Co too low in energy beside many of their compounds, so one that has been made can seem unstable, most of all where that element is among its competing phases.", "r²SCAN can give a metal moments that are too large, or that the real one lacks, and can choose the wrong order."], "structure": {"cell": {"a": 6.085}, "sites": [["Ti", "8c", 0.25, 0.25, 0.25], ["Mn", "4a", 0, 0, 0], ["Fe", "4b", 0.5, 0.5, 0.5]], "relaxed_in": "r²SCAN", "starting_structure": "a calculated one from the Open Quantum Materials Database"}, "values": {"filled_shells": {"Ti 3d": {"electrons_per_atom": 3.0, "centre_eV": -1.79, "lower_mark_eV": -3.5, "upper_mark_eV": -0.3}, "Mn 3d": {"electrons_per_atom": 5.8, "centre_eV": -2.22, "lower_mark_eV": -3.4, "upper_mark_eV": -0.6}, "Fe 3d": {"electrons_per_atom": 6.8, "centre_eV": -2.24, "lower_mark_eV": -3.5, "upper_mark_eV": -0.7}}, "states_at_the_fermi_level_per_eV_per_atom": 1.01, "mean_states_per_eV_per_atom_in_ranges_from_the_fermi_level": {"−1.5 to 0 eV": 1.14, "−0.3 to 0 eV": 1.12, "0 to 0.3 eV": 0.91, "0 to 1.5 eV": 0.79}, "shares_at_the_fermi_level_percent": {"Ti 3d": 40, "Mn 3d": 31, "Fe 3d": 14, "the rest": 15}, "states_at_the_fermi_level_per_eV_per_atom_of_its_element": {"Ti 3d": 0.81, "Mn 3d": 1.24, "Fe 3d": 0.55}}, "ground_state": {"method": "r²SCAN", "program": "our DFT code", "energy_above_hull_meV_per_atom": 24, "magnetic_order": "ferrimagnetic"}, "notes_on_the_results": {"notes": ["Within 1.5 eV of the Fermi level the density of states, per eV and atom and averaged over about 0.1 eV, is highest (1.49) at −1.10 eV. Within 1.5 eV of the Fermi level it is lowest (0.52) at +0.55 eV."]}, "run_times": {"this_property": ["Our DFT code, r²SCAN single point with density of states (4 atoms, 10×10×10 k-mesh, 19×19×19 k-mesh for the density of states, spin-polarised): 32 s on 4 vCPUs (AMD EPYC)."]}}